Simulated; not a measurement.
{"formula": "La5InGa4", "space_group": "P4/mmm", "property": "optical response and colour of a metal", "method": {"name": "r²SCAN", "program": "dft", "known_error": "In our tests on 21 metals, its reflectance near 633 nm missed the measured one by 4 percentage points in the median, but by 19 to 28 in copper, TiN and AuAl₂, and in an earlier test by 38 in VN."}, "notes": ["The spectrum is that of independent particles, without local fields or spin–orbit coupling. The free electrons' damping isn't calculated, but taken as 0.1 eV. The transitions between bands are smeared by 0.1 eV, and their lifetimes, which would smooth peaks and dips, are left out.", "A reflectance is a flat surface's at normal incidence, and the colour is that of its mirror reflection in daylight. They and ε are means over polarisations. The film is free-standing and has that mean ε, and the sunlight is AM1.5G. The sphere is far smaller than the wavelength, and a value for a range is a mean over photon energy. The dip is the lowest clear local minimum from 390 to 750 nm, and its place is only rough.", "r²SCAN misplaces the f levels of La, so the transitions from or to them are unreliable.", "The lowest plasmon is taken as the first energy at which ε₁ rises through zero with an ε₂ under 2, or under 5 if that zero is sharp. The strongest peak of energy loss can lie far higher. Over 8 eV ε₁ often grazes zero, so the plasmon can be many eV wide, and another zero could have counted. Its energy hasn't been tested against measurement."], "values": {"unscreened_plasma_energy_of_free_electrons_eV": 3.26, "least_unscreened_plasma_energy_over_polarisations_eV": 2.86, "polarisation_of_plasmon_and_onset": "across c", "lowest_plasmon_eV": 12.35, "interband_onset_eV": null, "reflectance_percent": {"450 nm": 62, "550 nm": 63, "633 nm": 58, "650 nm": 59}, "permittivity_at_633_nm": {"ε1": -2.7, "ε2": 23}, "dip_in_reflectance": {"wavelength_nm": 630, "reflectance_percent": 58}, "interband_ε2": {"0.5 eV": 20, "0.75 eV": 36, "1 eV": 47, "1.25 eV": 50, "1.5 eV": 38, "2 eV": 24, "3 eV": 10, "5 eV": 6.7}, "plasmonic_quality_−ε1/ε2_at_633_nm": 0.12, "colour_CIELAB": {"L*": 83, "a*": -4, "b*": 1, "C*": 4}, "sunlight_absorbed_by_an_opaque_piece_percent": 37, "daylight_through_a_10_nm_film_percent": 18, "width_of_hyperbolic_range_eV": 0.0, "absorption_of_a_small_sphere_in_water_um2_per_um3": {"400 to 700 nm": 16, "700 to 1350 nm": 3.5}, "mean_interband_ε2_from_800_to_2500_nm": 41}, "structure": {"cell": {"a": 3.79, "c": 19.229}, "sites": [["La", "1a", 0, 0, 0], ["La", "2g", 0, 0, 0.194], ["La", "2g", 0, 0, 0.3895], ["In", "1d", 0.5, 0.5, 0.5], ["Ga", "2h", 0.5, 0.5, 0.0968], ["Ga", "2h", 0.5, 0.5, 0.292]], "relaxed_in": "r²SCAN", "starting_structure": "a calculated one from the Alexandria database"}, "ground_state": {"method": "r²SCAN", "program": "dft", "energy_above_hull_meV_per_atom": 60, "magnetic_order": "none"}, "notes_on_the_results": {"notes": ["The free electrons' plasma energy is 3.26 eV (3.4 across c and 2.9 along c). The plasmon is given for light polarised across c, where the crystal conducts best. That polarisation's ε₁ first rises through zero at 0.48 eV, but with an ε₂ of 27 that is too damped to count as a plasmon. The lowest zero that is sharp, or has little loss, is the plasmon at 12.35 eV.", "Up to 8 eV, the mean ε₂ of the transitions between bands has local peaks of 51 at 1.2 eV and 6.8 at 5.1 eV. For light polarised across c, the ε₂ of the transitions between bands is already over 1 at 0.3 eV, the lowest energy that is looked at, so no onset is given. A clear window, in which it stays under 1 just above the plasmon, is looked for only where the plasmon lies under 5 eV.", "Between 0.5 and 5 eV, a small sphere of it in water absorbs with its most prominent peak at 4.35 eV, where its cross-section for each volume is 96 μm² per μm³ and ε is −2.6 + 4.6i. The sphere's plasmon needs ε₁ near −3.5 and a small ε₂."]}, "run_times": {"this_property": ["r²SCAN single point with independent-particle optics (10 atoms, 256 k-points, 128-point k-mesh for the optics, 199 bands, k·p interpolation between the k-points): 3.9 min on 4 vCPUs (Intel Xeon)."]}}